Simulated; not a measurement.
{"formula": "RhAl", "space_group": "Pm-3m", "property": "dilute substitutional solute", "of": {"solute": "Mn"}, "method": {"name": "r²SCAN supercell, relaxed in a fixed cell and corrected for its strain", "program": "dft", "known_error": "In pure non-magnetic metals, plain r²SCAN missed 22 measured heats of solution by 0.13 eV on average and up to 0.5, 32 changes of volume by 0.6 Å³ and up to 3.8, with transition metals' the worst, and 18 bindings with a vacancy by 0.07 eV and up to 0.2, and all three heats at saturation were 0.3 to 0.7 eV too high; no compound was checked."}, "notes": ["One atom of Mn took the place of one of Al or Rh in a supercell of 64 atoms that repeats every 10.3 Å, and the atoms were relaxed in the fixed cell. Each of two unlike sites was calculated."], "values": {"replaces": "Al", "heat_of_solution_from_its_element_eV": -1.37, "chemical_potential_of_the_replaced_atom_for_that_heat_from_its_element_eV": -2.33, "heat_of_solution_at_saturation_eV": -0.1, "change_of_volume_Å3_per_solute_atom": 1.6, "solute_moment_μB": 4.0}, "structure": {"cell": {"a": 2.978}, "sites": [["Rh", "1a", 0, 0, 0], ["Al", "1b", 0.5, 0.5, 0.5]], "relaxed_in": "r²SCAN", "starting_structure": "a calculated one from the Materials Project"}, "ground_state": {"method": "r²SCAN", "program": "dft", "energy_above_hull_meV_per_atom": 0, "magnetic_order": "none"}, "notes_on_the_results": {"notes": ["Its heat of solution on Al is −1.37 eV, counted from antiferromagnetic δ-Mn (space group Im-3m, lower in r²SCAN than its usual form), so dissolving it gives off heat. That is for the growth of the host that favours the solute most, with a chemical potential, counted from the element at 0 K, of −2.33 eV for Al, in equilibrium with elemental Rh. The heat would be −0.08 eV on Rh, in the growth that favours each. So those differences needn't be site preferences. The Mn prefers the site of Al to that of Rh by 3.32 eV where the host is grown poorest in Al, and the site of Rh to that of Al by 0.74 eV where it is poorest in Rh. At saturation the heat on Al is −0.10 eV, with chemical potentials, counted from the elements at 0 K, of −0.03 eV for Mn and −1.09 eV for Al, in equilibrium with solid MnRh₆Al₅ from Alexandria. That heat depends on how stable solid MnRh₆Al₅ really is, for which only a predicted structure was used. With little or no cost even then, it may dissolve far beyond the dilute limit, or form a compound that isn't listed.", "With the Mn on Al, relaxing moves the nearest atoms: 8 Rh by 0.04 Å outwards; 6 Al by 0.02 Å inwards. The Mn stays on the site, and as nearest neighbours has 8 Rh at 2.62 Å and 6 Al at 2.96 Å. By the cell's stress and the host's bulk modulus, each atom of Mn would swell the crystal by 1.6 Å³, or 12% of a mean atom's volume. The Mn has a moment of 3.97 μB. A real solute's may fluctuate or be screened, which this calculation can't show, and its size and heat depend on it. The cell has a net moment of 4.79 μB, along the solute's.", "On Rh the Mn would change the volume by −2.9 Å³, has next to no moment, and has 8 Al at 2.52 Å and 6 Rh at 3.00 Å.", "No site between the atoms was calculated. Each cell was relaxed again after the Mn had been pushed 0.3 Å off its place, so that no symmetry could hold it. That gained no more than 0.02 eV. A lower form may still have been missed. Zero-point motion and the entropy of vibrations are left out."]}, "run_times": {"this_property": ["Choice of a supercell: 5 s on 16 vCPUs (AMD EPYC).", "r²SCAN single point, 3 runs (2 atoms, 6,912 k-points): 6 to 7 s each on 4 vCPUs (AMD EPYC), summing to 19 s.", "r²SCAN single point, 4 runs (64 atoms): from 19 s (3×3×3 k-mesh, spin-polarised) to 61 s (6×6×6 k-mesh, spin-polarised) on 16 vCPUs (AMD EPYC), summing to 2.3 min.", "r²SCAN relaxation in a fixed cell, 9 runs (64 atoms, 3×3×3 k-mesh): from 14 s (3 steps) to 1.9 min (spin-polarised, 4 steps) on 16 vCPUs (AMD EPYC), summing to 6.1 min.", "Together these used 2.3 vCPU-hours.", "Its runs, timed or not, include those on the perfect crystal, but not any shared ones behind its elements' energies and its competing phases."]}}